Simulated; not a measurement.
{"material": "amorphous SiO₂/largely crystalline HfO₂ with an oxide layer of 75% Ce and 25% V", "family": "dipole layers between amorphous silica and largely crystalline hafnia", "design": {"dopant": "V", "codopant": "Ce", "share": 75}, "added_cations_1e14_per_cm2": {"Ce": 5.44, "V": 1.81}, "method": "Learned potentials made this structure. NEP89 quenched the two films, and PET-MAD relaxed them, and then, with every mass set to 25 u, melted the middle of the stack at 5000 K, held it at 3200 K for 4.5 ps, cooled it to 1400 K in 9 ps and then to 100 K, and relaxed it. r²SCAN at 500 eV (PAW, Γ point, dipole correction) then relaxed it for up to 12 steps, towards 0.12 eV/Å. Atoms tagged 0 stayed where the potentials put them, and those tagged 2 moved as one body. The undoped stacks' and crystalline oxides' values were calculated beforehand in the DFT code, with the same PAW files. A threshold shift is the vacuum step of a blank, which is the same stack with a layer of HfO₂, less this stack's.", "check_against_measurements": "This method missed its check: for six elements, differences between mean shifts were 0.32 V off, where 0.25 was allowed and predicting no change gives 0.44. That supports a large change's direction, and not its size. The other quantities are unchecked. No measured shift was compared for Ce. No measured shift was compared for V.", "limits": "There is no silicon channel, gate metal or fixed charge, and the layer was put at the interface by hand. The potentials have no explicit long-range electrostatics. PET-MAD's energies favour large dipoles more than r²SCAN's do, so it probably exaggerates differences between layers. The slab's free faces can set its gap. The melt's height is fixed by an assumed volume for each oxide, which the added thickness mostly repeats.", "note": "This is one small glass. Its step scatters from glass to glass by 0.6 to 1.2 V, depending on the layer, so only the mean of many is a prediction. A state's shares are as the DFT code divides it among the atoms, and another division would give other shares.", "zero_of_the_shifts": "The blank only adds HfO₂ to HfO₂, which should shift nothing, yet its vacuum step lies 0.26 ± 0.05 V from that of the stack with no layer, for an unknown cause. So the zero of these shifts is unsure by about that much, and those from the blank were mostly more negative than the measured ones.", "threshold_shift_of_all_cells_V": {"mean": -0.461, "standard_error": 0.061, "cells": 122, "mean_from_the_stack_with_no_layer": -0.198}, "left_out_of_the_mean_because": "the gap was under 0.2 eV", "r2SCAN": {"vacuum_step_hafnia_less_silica_eV": -2.077, "slab_gap_eV": 0.049, "highest_filled_state_shares": {"O": 0.9, "Si": 0.07, "Hf": 0.0, "Ce": 0.02, "V": 0.01}, "lowest_empty_state_shares": {"O": 0.05, "Si": 0.0, "Hf": 0.0, "Ce": 0.95, "V": 0.0}, "threshold_shift_V": 0.811, "largest_force_left_eV_per_angstrom": 0.094, "dopants": {"Ce": {"effective_coordination_number": 5.13, "oxygen_bond_angstrom": 2.253, "share_of_its_oxygens_on_Si": 0.35, "share_of_its_oxygens_on_Hf": 0.65}, "V": {"effective_coordination_number": 3.61, "oxygen_bond_angstrom": 1.709, "share_of_its_oxygens_on_Si": 0.62, "share_of_its_oxygens_on_Hf": 0.0}}, "Si_O_Si_bridges": 39, "oxygens_on_one_Si": 18, "O_O_bonds": 0}, "structure_from_the_learned_potentials": {"cell_angstrom": [10.5, 10.5, 30.0], "elements": "O O Si O O O O O O Si Si O Si Si Si O O O Si O O O Si O O O Si Si O O Si O O O Si O Si O O Si O O O O O Si O Si O Si Si O O Si Si Si O O O O O Si O O O O Si Si O O O O Hf O O Hf Hf O O Hf O O O Hf O O O O O O O O O Hf O O O Hf Hf O O Hf O Hf O O Hf O Hf O Hf O O O Hf O Hf Hf O O O O O Hf Hf O Hf Hf Hf Hf O O O O O O Hf O O O O Hf O O O O O O O Ce O O Ce O O Ce O Ce O O O O Ce O V O V O Ce", "tags": "0111101110000010111110111110000101101110001000100110001101101110110101012112212111112221121122221122211112222121211112222211211211111122112222221111111111111111111111111", "positions_angstrom": [[4.499, 5.243, 8.28], [1.765, 2.741, 10.19], [7.317, 1.274, 17.18], [1.559, 0.71, 14.849], [2.416, 8.022, 12.019], [5.368, 9.921, 8.109], [7.204, 7.228, 18.367], [0.05, 9.207, 7.798], [8.163, 6.463, 11.293], [0.792, 3.009, 8.93], [7.914, 2.068, 6.656], [8.447, 5.785, 8.789], [2.76, 0.124, 5.915], [0.438, 2.083, 6.145], [7.836, 6.92, 9.762], [2.792, 8.955, 5.502], [4.302, 7.92, 14.348], [0.479, 7.956, 10.176], [5.007, 8.956, 13.322], [6.241, 6.985, 9.448], [3.526, 2.471, 14.765], [0.823, 3.657, 5.761], [3.645, 8.259, 10.939], [6.117, 1.184, 10.17], [9.453, 1.662, 12.14], [7.62, 3.126, 11.195], [1.514, 3.459, 11.637], [3.788, 9.513, 8.303], [1.086, 4.467, 8.211], [6.609, 2.054, 5.651], [2.963, 7.455, 6.333], [3.658, 6.914, 10.094], [4.731, 3.863, 6.025], [6.451, 1.684, 13.084], [4.927, 6.054, 9.616], [4.02, 1.155, 5.497], [4.302, 4.403, 11.998], [8.494, 8.334, 9.407], [0.938, 3.123, 15.426], [8.201, 5.135, 7.332], [9.337, 1.757, 5.902], [6.716, 5.608, 6.763], [10.446, 3.958, 11.675], [8.079, 3.522, 7.36], [2.84, 0.066, 7.535], [6.01, 0.874, 8.525], [4.803, 2.877, 11.708], [5.057, 2.26, 6.183], [9.622, 5.495, 6.562], [9.257, 2.931, 11.099], [6.272, 2.17, 11.496], [3.342, 8.028, 7.81], [1.396, 0.926, 5.455], [5.08, 5.308, 6.75], [0.79, 7.907, 11.736], [8.973, 6.307, 12.685], [7.493, 1.018, 7.846], [1.689, 2.443, 12.88], [6.296, 1.563, 15.929], [1.676, 6.366, 6.35], [5.222, 5.133, 10.895], [1.942, 2.245, 14.454], [9.755, 2.838, 9.571], [4.261, 6.503, 5.952], [3.492, 9.509, 9.929], [8.65, 4.896, 13.41], [0.707, 5.04, 6.699], [10.014, 8.941, 9.212], [0.707, 1.94, 7.727], [2.686, 4.564, 11.757], [5.08, 1.998, 7.796], [7.208, 2.29, 18.392], [9.061, 4.767, 23.006], [9.427, 2.242, 20.427], [7.497, 4.693, 19.028], [3.809, 2.18, 24.111], [7.309, 2.181, 24.113], [5.213, 9.97, 20.977], [5.558, 6.129, 24.486], [2.005, 8.891, 18.309], [2.391, 7.346, 19.822], [5.143, 6.974, 20.021], [9.342, 4.885, 20.934], [7.039, 5.464, 17.158], [0.305, 8.903, 22.73], [9.062, 3.325, 24.535], [3.809, 8.903, 22.727], [8.953, 4.792, 16.413], [5.069, 5.12, 17.767], [3.813, 6.181, 22.528], [8.777, 7.339, 20.51], [5.951, 6.838, 16.023], [7.304, 8.902, 22.728], [9.054, 10.015, 23.013], [7.307, 6.183, 22.528], [9.055, 0.881, 24.486], [3.828, 9.653, 19.001], [0.232, 6.623, 20.4], [5.557, 10.019, 23.016], [7.314, 3.652, 22.72], [2.058, 3.322, 24.529], [0.235, 0.665, 20.275], [1.756, 4.986, 20.802], [7.026, 2.971, 20.217], [8.042, 8.706, 16.073], [0.31, 6.183, 22.526], [5.562, 4.769, 23.004], [5.558, 0.884, 24.492], [0.306, 7.426, 24.116], [0.21, 8.298, 19.106], [3.808, 7.427, 24.116], [9.2, 9.998, 20.899], [9.053, 8.571, 24.54], [5.938, 4.591, 20.933], [4.957, 1.116, 14.54], [6.937, 10.292, 17.782], [7.074, 6.186, 20.291], [0.308, 2.18, 24.11], [2.057, 6.127, 24.482], [3.812, 3.651, 22.718], [2.058, 0.88, 24.483], [0.305, 0.932, 22.526], [0.154, 5.42, 18.787], [0.349, 3.656, 20.105], [7.304, 7.427, 24.117], [5.199, 2.142, 20.175], [3.522, 5.866, 18.664], [2.057, 10.014, 23.011], [0.405, 4.488, 16.975], [3.984, 8.412, 20.66], [2.118, 6.86, 14.994], [1.823, 2.128, 20.467], [2.375, 5.06, 17.243], [4.227, 10.179, 15.907], [3.815, 0.932, 22.529], [2.057, 8.57, 24.539], [3.654, 0.98, 20.377], [0.38, 2.918, 18.121], [7.305, 0.933, 22.529], [0.31, 3.652, 22.716], [5.554, 8.574, 24.545], [2.061, 4.766, 23.004], [9.058, 6.129, 24.484], [5.56, 3.327, 24.531], [5.028, 8.376, 11.825], [9.601, 0.259, 18.469], [4.019, 10.257, 13.292], [4.545, 4.984, 13.485], [1.576, 0.376, 18.525], [8.541, 8.995, 19.054], [9.243, 10.213, 14.324], [8.101, 9.674, 12.03], [5.511, 8.78, 16.817], [8.708, 1.632, 16.335], [1.179, 9.174, 16.501], [0.284, 0.916, 16.771], [8.466, 7.473, 13.726], [7.982, 3.322, 14.676], [3.54, 7.494, 17.455], [2.154, 9.943, 20.946], [9.951, 10.267, 10.306], [0.068, 6.64, 12.446], [3.98, 5.823, 15.358], [6.486, 4.277, 15.531], [8.108, 9.018, 14.46], [6.323, 9.507, 14.136], [9.534, 10.38, 11.964], [0.366, 9.243, 12.598], [2.203, 8.923, 14.6]]}, "structure_after_r2SCAN": {"cell_angstrom": [10.5, 10.5, 30.0], "elements": "O O Si O O O O O O Si Si O Si Si Si O O O Si O O O Si O O O Si Si O O Si O O O Si O Si O O Si O O O O O Si O Si O Si Si O O Si Si Si O O O O O Si O O O O Si Si O O O O Hf O O Hf Hf O O Hf O O O Hf O O O O O O O O O Hf O O O Hf Hf O O Hf O Hf O O Hf O Hf O Hf O O O Hf O Hf Hf O O O O O Hf Hf O Hf Hf Hf Hf O O O O O O Hf O O O O Hf O O O O O O O Ce O O Ce O O Ce O Ce O O O O Ce O V O V O Ce", "tags": "0111101110000010111110111110000101101110001000100110001101101110110101012112212111112221121122221122211112222121211112222211211211111122112222221111111111111111111111111", "positions_angstrom": [[4.499, 5.243, 8.28], [1.836, 2.735, 10.117], [7.381, 1.336, 16.955], [1.684, 0.743, 14.712], [2.44, 8.042, 11.938], [5.368, 9.921, 8.109], [7.221, 7.3, 18.151], [-0.019, 9.476, 7.732], [8.143, 6.598, 11.236], [0.792, 3.009, 8.93], [7.914, 2.068, 6.656], [8.447, 5.785, 8.789], [2.76, 0.124, 5.915], [0.438, 2.083, 6.145], [7.847, 6.987, 9.685], [2.792, 8.955, 5.502], [4.243, 8.022, 14.358], [0.543, 8.076, 9.997], [5.083, 8.984, 13.344], [6.252, 7.052, 9.377], [3.542, 2.627, 14.675], [0.823, 3.657, 5.761], [3.73, 8.266, 10.93], [6.132, 1.194, 10.162], [9.443, 1.699, 12.197], [7.652, 3.15, 11.195], [1.595, 3.467, 11.546], [3.788, 9.513, 8.303], [1.086, 4.467, 8.211], [6.609, 2.054, 5.651], [2.963, 7.455, 6.333], [3.717, 6.914, 10.1], [4.731, 3.863, 6.025], [6.519, 1.679, 13.041], [4.979, 6.076, 9.576], [4.02, 1.155, 5.497], [4.361, 4.435, 11.918], [8.521, 8.387, 9.304], [0.921, 3.168, 15.17], [8.201, 5.135, 7.332], [9.337, 1.757, 5.902], [6.716, 5.608, 6.763], [10.53, 3.945, 11.643], [8.079, 3.522, 7.36], [2.84, 0.066, 7.535], [6.01, 0.874, 8.525], [4.848, 2.89, 11.731], [5.057, 2.26, 6.183], [9.622, 5.495, 6.562], [9.296, 2.945, 11.116], [6.311, 2.18, 11.466], [3.342, 8.028, 7.81], [1.396, 0.926, 5.455], [5.08, 5.308, 6.75], [0.831, 7.936, 11.548], [9.042, 6.355, 12.548], [7.493, 1.018, 7.846], [1.811, 2.386, 12.717], [6.324, 1.759, 15.789], [1.676, 6.366, 6.35], [5.316, 5.11, 10.811], [1.995, 2.288, 14.3], [9.772, 2.821, 9.587], [4.261, 6.503, 5.952], [3.545, 9.518, 9.936], [8.718, 4.931, 13.228], [0.707, 5.04, 6.699], [10.002, 9.083, 9.137], [0.707, 1.94, 7.727], [2.747, 4.587, 11.678], [5.08, 1.998, 7.796], [7.367, 2.267, 18.233], [9.167, 4.806, 22.713], [9.565, 2.283, 20.18], [7.552, 4.746, 18.766], [3.916, 2.219, 23.818], [7.416, 2.22, 23.82], [5.306, 9.994, 20.676], [5.665, 6.168, 24.194], [2.05, 8.914, 18.057], [2.437, 7.393, 19.586], [5.168, 7.007, 19.736], [9.464, 4.925, 20.641], [7.076, 5.521, 16.907], [0.412, 8.942, 22.437], [9.168, 3.364, 24.242], [3.915, 8.942, 22.434], [8.979, 4.84, 16.176], [5.077, 5.186, 17.557], [3.92, 6.22, 22.235], [8.845, 7.372, 20.219], [5.997, 6.919, 15.838], [7.41, 8.94, 22.436], [9.16, 10.054, 22.72], [7.414, 6.222, 22.235], [9.161, 0.92, 24.193], [3.916, 9.654, 18.695], [0.293, 6.674, 20.123], [5.663, 10.058, 22.723], [7.42, 3.691, 22.427], [2.165, 3.361, 24.236], [0.321, 0.689, 20.006], [1.929, 5.018, 20.437], [7.13, 3.034, 20.001], [8.415, 8.673, 16.041], [0.416, 6.222, 22.234], [5.668, 4.808, 22.712], [5.664, 0.923, 24.199], [0.412, 7.465, 23.823], [0.271, 8.366, 18.863], [3.914, 7.466, 23.823], [9.292, 10.028, 20.622], [9.16, 8.61, 24.248], [6.0, 4.645, 20.658], [4.951, 1.244, 14.466], [7.01, 10.321, 17.452], [7.121, 6.247, 20.016], [0.414, 2.218, 23.817], [2.163, 6.166, 24.19], [3.918, 3.69, 22.425], [2.164, 0.919, 24.19], [0.412, 0.971, 22.234], [0.237, 5.502, 18.497], [0.465, 3.686, 19.807], [7.41, 7.466, 23.824], [5.31, 2.184, 19.935], [3.506, 5.833, 18.53], [2.163, 10.053, 22.718], [0.441, 4.55, 16.709], [4.04, 8.457, 20.397], [2.046, 6.834, 14.79], [1.936, 2.162, 20.153], [2.445, 5.05, 17.013], [4.356, 10.348, 15.867], [3.921, 0.971, 22.236], [2.163, 8.609, 24.246], [3.765, 1.034, 20.098], [0.428, 2.974, 17.839], [7.411, 0.972, 22.237], [0.416, 3.691, 22.423], [5.661, 8.612, 24.252], [2.167, 4.805, 22.712], [9.164, 6.168, 24.192], [5.666, 3.366, 24.238], [5.08, 8.35, 11.86], [9.651, 0.334, 18.221], [4.164, 10.323, 13.234], [4.613, 5.085, 13.37], [1.634, 0.398, 18.241], [8.609, 9.032, 18.752], [9.368, 10.238, 14.197], [8.079, 9.677, 12.019], [5.43, 8.806, 16.742], [8.745, 1.684, 16.073], [1.169, 9.183, 16.276], [0.319, 0.934, 16.523], [8.665, 7.489, 13.675], [8.018, 3.335, 14.463], [3.518, 7.482, 17.228], [2.27, 9.974, 20.65], [9.928, 10.322, 10.319], [0.124, 6.636, 12.206], [4.012, 5.834, 15.259], [6.518, 4.35, 15.322], [8.262, 8.994, 14.444], [6.442, 9.383, 14.186], [9.505, 10.401, 11.982], [0.381, 9.217, 12.48], [2.088, 8.851, 14.362]]}, "run_times": ["melt and quench of 2 cells with the learned potential PET-MAD, 64 runs (169 atoms): 2,076 to 7,426 s each on 4 vCPUs (AMD EPYC, Intel Xeon).", "r²SCAN relaxation, 126 runs (169 atoms): 527 to 4,284 s each on 16 vCPUs (AMD EPYC, Intel Xeon).", "HSE06 single point, 4 runs (169 atoms): 1,064 to 1,341 s each on 16 vCPUs (AMD EPYC, Intel Xeon).", "r²SCAN relaxation, with no result as it passed its time limit: 21,604 s on 16 vCPUs (Intel Xeon)."]}